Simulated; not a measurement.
{"material": "SrHf₀.₅Sn₀.₅O₃/K₀.₅Ag₀.₅TaO₃ on K₀.₅Ag₀.₅TaO₃(001)", "family": "junctions of perovskite oxides", "design": {"substrate": "K0.5Ag0.5TaO3", "face": "001", "first": "SrHf0.5Sn0.5O3", "second": "K0.5Ag0.5TaO3"}, "junction": "SrHf₀.₅Sn₀.₅O₃/K₀.₅Ag₀.₅TaO₃ on K₀.₅Ag₀.₅TaO₃(001)", "structure": "perovskite", "substrate": "K₀.₅Ag₀.₅TaO₃", "face": "(001)", "method": {"program": "dft", "version": "0.2.0 for most permittivities and relaxations of superlattices", "settings": "PAW at 520 eV. Each layer is relaxed in r²SCAN as a strained bulk crystal. Its band edges are those of a dielectric-dependent hybrid, which is PBE0 with its share of exact exchange set once to the inverse of the layer's electronic permittivity in r²SCAN. r²SCAN adds the shifts from a finer k-mesh and from spin–orbit coupling. The potentials at the atoms of an r²SCAN superlattice line up the two layers, whose middles are held while the interfaces relax, and the barriers are the mean of its two interfaces'."}, "check_against_measurements": {"summary": "The barrier for holes was compared with five measured junctions (Schafranek et al., 2011; Treske et al., 2015; Baniecki et al., 2017; Kim et al., 2019; Hoffmann et al., 2026), which are too few for a verdict. Two of the five are photoemission values that their authors think 0.3 and 0.4 eV too small, and two more junctions were left out since laboratories disagree. Its mean error was 0.58 eV in a value, more than the measured values' mean size of 0.34 eV, and 0.43 eV in a change between two junctions, which beats predicting no change (0.73 eV) only through one of the five. Two barriers calculated as 1.1 eV were measured as 0.16 and 0.30 eV, and one calculated as −0.54 eV as 0.15 eV. HSE06, which hadn't been chosen beforehand, did better on the same five, with 0.37 eV in a value and 0.16 eV in a change. The barrier for electrons did worse than predicting no change, with a mean error of 1.2 eV on six junctions, whose values were derived from valence offsets and gaps, or from tunnelling fits that their authors call underestimates (Kim et al., 2017 and 2019; Cho et al., 2021). Alloys and the gaps are unchecked.", "properties": {"barrier for holes": {"bar": "missed, with too few cases, an error in a change of 0.43 eV, against a bar of 0.35 and 0.73 for predicting no change, and an error in a value of 0.58 eV, against a bar of 0.17", "least_change_taken_as_resolved": "0.75 eV"}}, "failed": {"barrier for electrons": "an error in a change of 0.83 eV, against a bar of 0.13 and 0.27 for predicting no change"}}, "warnings": "An alloy is one small ordered cell, the interfaces are undoped, and the atoms don't vibrate. Whether a layer could be grown, or would relax its strain, separate or take another structure, is untested. Each bulk layer keeps a centre of inversion, so a ferroelectric is calculated unpolarised. The superlattice's free planes can polarise. In five junctions with a titanate, barring their moves in the plane changed the r²SCAN line-up by up to 0.05 eV. Relaxed in the DFT code's r²SCAN, eleven alloys' lattice constants lay from 0.1% below to 0.8% above the interpolated ones, so an alloy's strains can be out by that much. Two B cations in equal amounts are in rock-salt order, whose gap may be far from a random alloy's. The layers share an AO plane at one interface and a BO₂ plane at the other, and the barriers are the mean of the two. Those planes leave no charge even where the cations' valences differ, so any electron gas is left out.", "definitions": "The barrier for electrons is the second layer's conduction edge less the first's, and that for holes is the first's valence edge less the second's. Of the four methods, the last is the result, and the only one that the check against measurements speaks of. The substrate only sets the lattice in the plane. Strain is positive under tension, against a lattice that in an alloy is interpolated linearly between calculated ones.", "barriers_from_the_first_layer_into_the_second_eV": {"r²SCAN": {"electrons": -2.379, "holes": -0.348}, "HSE06": {"electrons": -2.293, "holes": -0.415}, "dielectric-dependent hybrid": {"electrons": -2.471, "holes": -0.814}, "that hybrid with spin–orbit coupling": {"electrons": -2.616, "holes": -0.825}}, "calculated_alignment": "straddling (type I)", "layers": [{"material": "SrHf₀.₅Sn₀.₅O₃", "is_an_ordered_model_of_an_alloy": true, "strains_along_the_cell_vectors_in_the_plane_percent": [-2.66, -2.66], "principal_strains_in_the_plane_percent": [-2.66, -2.66], "strain_along_the_growth_percent": 2.64, "mean_bonds_A": {"Hf–O": 2.057, "Sn–O": 2.043}, "mean_B_O_B_angles_degrees": {"in the plane": 154.1, "across the plane": 179.9}, "electronic_permittivity_r2scan": 3.93, "share_of_exact_exchange": 0.254, "orbitals_of_the_edges_r2scan": {"valence": {"O 2p": 0.997}, "conduction": {"O 2s": 0.302, "O 2p": 0.103, "Hf 5s": 0.007, "Hf 6s": 0.093, "Sn 5s": 0.182, "Sr 4s": 0.016, "Sr 5s": 0.295}}, "gap_eV": {"r²SCAN": 5.285, "HSE06": 6.238, "dielectric-dependent hybrid": 7.021, "that hybrid with spin–orbit coupling": 7.025}, "structure_before_relaxing_A": {"symbols": ["O", "O", "O", "O", "O", "O", "O", "O", "O", "O", "O", "O", "Hf", "Sn", "Sn", "Hf", "Sr", "Sr", "Sr", "Sr"], "cell": [[5.598, 0.0, 0.0], [0.0, 5.598, 0.0], [0.0, 0.0, 8.266667]], "positions": [[1.25955, 1.53945, -0.206645], [4.05855, 1.25955, 0.206645], [1.53945, 4.33845, -0.206645], [4.33845, 4.05855, 0.206645], [0.27993, 0.0, 2.066667], [2.51907, 2.799, 2.066667], [1.53945, 1.25955, 4.339978], [4.33845, 1.53945, 3.926689], [1.25955, 4.05855, 4.339978], [4.05855, 4.33845, 3.926689], [-0.27993, 0.0, 6.2], [3.07893, 2.799, 6.2], [0.0, 0.0, 0.0], [2.799, 2.799, 0.0], [0.0, 0.0, 4.133334], [2.799, 2.799, 4.133334], [2.799, 0.0, 2.066667], [0.0, 2.799, 2.066667], [2.799, 0.0, 6.2], [0.0, 2.799, 6.2]]}, "structure_after_relaxing_A": {"symbols": ["O", "O", "O", "O", "O", "O", "O", "O", "O", "O", "O", "O", "Hf", "Sn", "Sn", "Hf", "Sr", "Sr", "Sr", "Sr"], "cell": [[5.598, 0.0, 0.0], [0.0, 5.598, 0.0], [0.000124, 0.00062, 8.349057]], "positions": [[1.08574, 1.728913, 8.349675], [3.869749, 1.08559, -0.001089], [1.728375, 4.51303, 8.350146], [4.512385, 3.869707, -0.000619], [-0.001225, 0.00051, 2.087716], [2.800287, 2.798799, 2.086812], [1.713447, 1.071017, 4.17391], [4.527313, 1.71372, 4.175618], [1.070811, 3.8849, 4.173439], [3.884677, 4.527603, 4.175147], [5.599349, 0.000109, 6.26134], [2.797837, 2.79982, 6.262245], [0.0, -0.0, 0.0], [2.799, 2.799, -0.0], [6.2e-05, 0.00031, 4.174528], [2.799062, 2.79931, 4.174528], [2.799302, 0.000287, 2.087307], [-0.00024, 2.799023, 2.087221], [2.798822, 0.000333, 6.26175], [0.000364, 2.799596, 6.261835]]}}, {"material": "K₀.₅Ag₀.₅TaO₃", "is_an_ordered_model_of_an_alloy": true, "strains_along_the_cell_vectors_in_the_plane_percent": [0.0, 0.0], "principal_strains_in_the_plane_percent": [0.0, 0.0], "strain_along_the_growth_percent": 0.54, "mean_bonds_A": {"Ta–O": 1.983}, "mean_B_O_B_angles_degrees": {"in the plane": 179.8, "across the plane": 179.8}, "electronic_permittivity_r2scan": 5.31, "share_of_exact_exchange": 0.188, "orbitals_of_the_edges_r2scan": {"valence": {"O 2p": 0.82, "Ag 4d": 0.178}, "conduction": {"Ta 5d": 1.0}}, "gap_eV": {"r²SCAN": 2.558, "HSE06": 3.53, "dielectric-dependent hybrid": 3.735, "that hybrid with spin–orbit coupling": 3.584}, "structure_before_relaxing_A": {"symbols": ["O", "O", "O", "O", "O", "O", "O", "O", "O", "O", "O", "O", "Ta", "Ta", "Ta", "Ta", "K", "Ag", "K", "Ag"], "cell": [[5.598, 0.0, 0.0], [0.0, 5.598, 0.0], [0.0, 0.0, 7.917]], "positions": [[1.25955, 1.53945, -0.197919], [4.05855, 1.25955, 0.197919], [1.53945, 4.33845, -0.197919], [4.33845, 4.05855, 0.197919], [0.279908, 0.0, 1.97925], [2.519092, 2.799, 1.97925], [1.25955, 1.53945, 4.156419], [4.05855, 1.25955, 3.760581], [1.53945, 4.33845, 4.156419], [4.33845, 4.05855, 3.760581], [-0.279908, 0.0, 5.93775], [3.078908, 2.799, 5.93775], [0.0, 0.0, 0.0], [2.799, 2.799, 0.0], [0.0, 0.0, 3.9585], [2.799, 2.799, 3.9585], [2.799, 0.0, 1.97925], [0.0, 2.799, 1.97925], [2.799, 0.0, 5.93775], [0.0, 2.799, 5.93775]]}, "structure_after_relaxing_A": {"symbols": ["O", "O", "O", "O", "O", "O", "O", "O", "O", "O", "O", "O", "Ta", "Ta", "Ta", "Ta", "K", "Ag", "K", "Ag"], "cell": [[5.598, 0.0, 0.0], [0.0, 5.598, 0.0], [0.0, 0.0, 7.959881]], "positions": [[1.400765, 1.398228, 7.957234], [4.196732, 1.397726, -3.3e-05], [1.401268, 4.200274, 7.959914], [4.197235, 4.199772, 0.002647], [0.00146, 0.002152, 1.98997], [2.796919, 2.797313, 1.98997], [1.400765, 1.398228, 3.982587], [4.196732, 1.397726, 3.979973], [1.401268, 4.200274, 3.979908], [4.197235, 4.199772, 3.977294], [5.59654, -0.002152, 5.969911], [2.801081, 2.800687, 5.969911], [-0.0, -0.0, -0.0], [2.799, 2.799, 0.0], [-0.0, -0.0, 3.979941], [2.799, 2.799, 3.979941], [2.79897, -4.2e-05, 1.98997], [1.6e-05, 2.798903, 1.98997], [2.79903, 4.2e-05, 5.969911], [-1.6e-05, 2.799097, 5.969911]]}}], "superlattice": {"thicknesses_A": {"K₀.₅Ag₀.₅TaO₃": 21.9, "SrHf₀.₅Sn₀.₅O₃": 27.1}, "atoms_held": [1, 3, 6, 8, 11, 14, 17, 20, 23, 26, 29, 31, 34, 36, 39, 42, 45, 48, 51, 53, 56, 59, 63, 66, 70, 73, 76, 79, 82, 85, 89, 92, 95, 98, 102, 105, 108, 111, 115, 118], "structure_before_relaxing_A": {"symbols": ["O", "O", "O", "O", "O", "O", "O", "O", "O", "O", "O", "O", "O", "O", "O", "O", "O", "O", "O", "O", "O", "O", "O", "O", "O", "O", "O", "O", "O", "O", "O", "O", "O", "Ta", "Ta", "Ta", "Ta", "Ta", "Ta", "Ta", "Ta", "Ta", "Ta", "Ta", "K", "K", "K", "Ag", "Ag", "Ag", "K", "K", "Ag", "Ag", "Ag", "O", "O", "O", "O", "O", "O", "O", "O", "O", "O", "O", "O", "O", "O", "O", "O", "O", "O", "O", "O", "O", "O", "O", "O", "O", "O", "O", "O", "O", "O", "O", "O", "O", "O", "O", "O", "O", "O", "O", "Hf", "Hf", "Hf", "Sn", "Sn", "Sn", "Sn", "Sn", "Sn", "Sn", "Hf", "Hf", "Hf", "Sr", "Sr", "Sr", "Sr", "Sr", "Sr", "Sr", "Sr", "Sr", "Sr", "Sr", "Sr", "Sr"], "cell": [[5.598, 0.0, 0.0], [0.0, 5.598, 0.0], [0.000403, 0.002015, 49.024108]], "positions": [[1.401168, 1.400243, 49.021461], [1.400765, 1.398228, 7.957234], [1.400765, 1.398228, 15.917115], [4.196732, 1.397726, 7.959848], [4.196732, 1.397726, 15.919729], [1.401268, 4.200274, 3.3e-05], [1.401268, 4.200274, 7.959914], [1.401268, 4.200274, 15.919795], [4.197235, 4.199772, 7.962528], [4.197235, 4.199772, 15.922409], [0.00146, 0.002152, 1.98997], [0.00146, 0.002152, 9.949851], [0.00146, 0.002152, 17.909732], [2.796919, 2.797313, 1.98997], [2.796919, 2.797313, 9.949851], [2.796919, 2.797313, 17.909732], [1.400765, 1.398228, 3.982587], [1.400765, 1.398228, 11.942468], [1.400765, 1.398228, 19.902349], [4.196732, 1.397726, 3.979973], [4.196732, 1.397726, 11.939854], [4.196732, 1.397726, 19.899735], [1.401268, 4.200274, 3.979908], [1.401268, 4.200274, 11.939789], [1.401268, 4.200274, 19.89967], [4.197235, 4.199772, 3.977294], [4.197235, 4.199772, 11.937175], [4.197235, 4.199772, 19.897056], [5.59654, 5.595848, 5.969911], [5.59654, 5.595848, 13.929792], [2.801081, 2.800687, 5.969911], [2.801081, 2.800687, 13.929792], [2.801081, 2.800687, 21.889673], [-0.0, -0.0, -0.0], [5.598, 5.598, 7.959881], [5.598, 5.598, 15.919762], [2.799, 2.799, 7.959881], [2.799, 2.799, 15.919762], [5.598, 5.598, 3.979941], [5.598, 5.598, 11.939822], [5.598, 5.598, 19.899703], [2.799, 2.799, 3.979941], [2.799, 2.799, 11.939822], [2.799, 2.799, 19.899703], [2.79897, 5.597958, 1.98997], [2.79897, 5.597958, 9.949851], [2.79897, 5.597958, 17.909732], [1.6e-05, 2.798903, 1.98997], [5.598016, 2.798903, 9.949851], [5.598016, 2.798903, 17.909732], [2.79903, 5.598042, 5.969911], [2.79903, 5.598042, 13.929792], [5.597984, 2.799097, 5.969911], [5.597984, 2.799097, 13.929792], [5.597984, 2.799097, 21.889673], [1.085647, 1.728448, 23.977555], [1.085771, 1.729068, 32.326612], [1.085895, 1.729688, 40.675669], [3.86978, 1.085745, 23.975848], [3.869904, 1.086365, 32.324905], [3.870028, 1.086985, 40.673962], [3.870152, 1.087605, 49.023019], [1.728282, 4.512565, 23.978026], [1.728406, 4.513185, 32.327083], [1.72853, 4.513805, 40.67614], [4.512416, 3.869862, 23.976318], [4.51254, 3.870482, 32.325375], [4.512664, 3.871102, 40.674432], [4.512788, 3.871722, 49.023489], [5.596806, 5.598665, 26.064653], [5.59693, 5.599285, 34.41371], [5.597054, 0.001905, 42.762767], [2.800318, 2.798954, 26.063749], [2.800442, 2.799574, 34.412806], [2.800566, 2.800194, 42.761863], [1.713478, 1.071172, 28.150847], [1.713602, 1.071792, 36.499904], [1.713726, 1.072412, 44.848961], [4.527344, 1.713875, 28.152555], [4.527468, 1.714495, 36.501612], [4.527592, 1.715115, 44.850669], [1.070842, 3.885055, 28.150376], [1.070966, 3.885675, 36.499433], [1.07109, 3.886295, 44.84849], [3.884708, 4.527758, 28.152084], [3.884832, 4.528378, 36.501141], [3.884956, 4.528998, 44.850198], [0.001256, 5.597644, 21.88922], [0.00138, 5.598264, 30.238277], [0.001504, 5.598884, 38.587334], [0.001628, 5.599504, 46.936391], [2.797868, 2.799975, 30.239182], [2.797992, 2.800595, 38.588239], [2.798116, 2.801215, 46.937296], [5.598031, 5.598155, 23.976937], [5.598155, 5.598775, 32.325994], [5.598279, 5.599395, 40.675051], [2.799031, 2.799155, 23.976937], [2.799155, 2.799775, 32.325994], [2.799279, 2.800395, 40.675051], [2.799, 2.799, 0.0], [5.598093, 5.598465, 28.151465], [5.598217, 5.599085, 36.500522], [5.598341, 5.599705, 44.849579], [2.799093, 2.799465, 28.151465], [2.799217, 2.800085, 36.500522], [2.799341, 2.800705, 44.849579], [2.799333, 5.598442, 26.064244], [2.799457, 5.599062, 34.413301], [2.799581, 5.599682, 42.762358], [5.597791, 2.799178, 26.064158], [5.597915, 2.799798, 34.413215], [5.598039, 2.800418, 42.762272], [2.798729, 5.597868, 21.88963], [2.798853, 5.598488, 30.238687], [2.798977, 5.599108, 38.587744], [2.799101, 5.599728, 46.936801], [0.000395, 2.799751, 30.238772], [0.000519, 2.800371, 38.587829], [0.000643, 2.800991, 46.936886]]}, "structure_after_relaxing_A": {"symbols": ["O", "O", "O", "O", "O", "O", "O", "O", "O", "O", "O", "O", "O", "O", "O", "O", "O", "O", "O", "O", "O", "O", "O", "O", "O", "O", "O", "O", "O", "O", "O", "O", "O", "Ta", "Ta", "Ta", "Ta", "Ta", "Ta", "Ta", "Ta", "Ta", "Ta", "Ta", "K", "K", "K", "Ag", "Ag", "Ag", "K", "K", "Ag", "Ag", "Ag", "O", "O", "O", "O", "O", "O", "O", "O", "O", "O", "O", "O", "O", "O", "O", "O", "O", "O", "O", "O", "O", "O", "O", "O", "O", "O", "O", "O", "O", "O", "O", "O", "O", "O", "O", "O", "O", "O", "O", "Hf", "Hf", "Hf", "Sn", "Sn", "Sn", "Sn", "Sn", "Sn", "Sn", "Hf", "Hf", "Hf", "Sr", "Sr", "Sr", "Sr", "Sr", "Sr", "Sr", "Sr", "Sr", "Sr", "Sr", "Sr", "Sr"], "cell": [[5.598, 0.0, 0.0], [0.0, 5.598, 0.0], [0.000403, 0.002015, 49.024108]], "positions": [[1.185922, 1.564884, 48.900191], [1.400765, 1.398228, 7.957234], [1.390666, 1.409395, 15.923373], [4.196732, 1.397726, 7.959848], [4.186855, 1.387232, 15.915131], [1.570563, 4.417803, -0.15772], [1.401268, 4.200274, 7.959914], [1.412172, 4.209643, 15.922224], [4.197235, 4.199772, 7.962528], [4.208629, 4.188521, 15.917456], [0.010943, 0.018355, 1.962576], [0.00146, 0.002152, 9.949851], [-0.008272, 0.000129, 17.908346], [2.779709, 2.787842, 2.016161], [2.796919, 2.797313, 9.949851], [2.812291, 2.799835, 17.914925], [1.407803, 1.384189, 3.995388], [1.400765, 1.398228, 11.942468], [1.572773, 1.224464, 19.928576], [4.211211, 1.405123, 3.982178], [4.196732, 1.397726, 11.939854], [4.326614, 1.525747, 19.906992], [1.387744, 4.19596, 3.981502], [1.401268, 4.200274, 11.939789], [1.268649, 4.066657, 19.885436], [4.190916, 4.215114, 3.96941], [4.197235, 4.199772, 11.937175], [4.028351, 4.367374, 19.962209], [5.593818, 5.592312, 5.970102], [5.59654, 5.595848, 13.929792], [2.803853, 2.803427, 5.970622], [2.801081, 2.800687, 13.929792], [2.76717, 2.787657, 21.865184], [0.004289, -0.003173, 0.000378], [5.598, 5.598, 7.959881], [5.597377, 5.597681, 15.917705], [2.799, 2.799, 7.959881], [2.799995, 2.798828, 15.919532], [5.600046, 5.598464, 3.992367], [5.598, 5.598, 11.939822], [5.598749, 5.596853, 19.907623], [2.799485, 2.798063, 3.962345], [2.799, 2.799, 11.939822], [2.796735, 2.795355, 19.914342], [2.803274, 5.59529, 1.98913], [2.79897, 5.597958, 9.949851], [2.800584, 5.594715, 17.881701], [5.602319, 2.798231, 1.993288], [5.598016, 2.798903, 9.949851], [5.595882, 2.79853, 17.897849], [2.799767, 5.597517, 5.969677], [2.79903, 5.598042, 13.929792], [5.597365, 2.798381, 5.967993], [5.597984, 2.799097, 13.929792], [5.608347, 2.786381, 22.049687], [1.12208, 1.692861, 24.034947], [1.085771, 1.729068, 32.326612], [1.084694, 1.730496, 40.674809], [3.864903, 1.075554, 23.986037], [3.869904, 1.086365, 32.324905], [3.869875, 1.086736, 40.677692], [4.037115, 1.173906, 48.86549], [1.738139, 4.514045, 24.000334], [1.728406, 4.513185, 32.327083], [1.728459, 4.513489, 40.679442], [4.490947, 3.887291, 23.955127], [4.51254, 3.870482, 32.325375], [4.511387, 3.87196, 40.683914], [4.435382, 4.015027, 48.956461], [5.571192, 5.575392, 26.061987], [5.59693, 5.599285, 34.41371], [5.608215, 0.008718, 42.767357], [2.830628, 2.815498, 26.067872], [2.800442, 2.799574, 34.412806], [2.792413, 2.789773, 42.766469], [1.707938, 1.075092, 28.135572], [1.713602, 1.071792, 36.499904], [1.710608, 1.072321, 44.873189], [4.527331, 1.713092, 28.154567], [4.527468, 1.714495, 36.501612], [4.528826, 1.711627, 44.860825], [1.07056, 3.885983, 28.145884], [1.070966, 3.885675, 36.499433], [1.07044, 3.886631, 44.859663], [3.882582, 4.529977, 28.176598], [3.884832, 4.528378, 36.501141], [3.885924, 4.530143, 44.837747], [0.025534, 5.61272, 21.857806], [0.01154, 5.602041, 30.239538], [0.001504, 5.598884, 38.587334], [-0.015569, 5.5773, 46.960004], [2.790863, 2.79174, 30.240639], [2.797992, 2.800595, 38.588239], [2.820136, 2.816576, 46.934317], [5.599963, 5.593852, 23.980765], [5.598155, 5.598775, 32.325994], [5.598732, 5.600018, 40.675797], [2.801711, 2.795892, 23.977836], [2.799155, 2.799775, 32.325994], [2.798509, 2.799786, 40.675841], [2.803228, 2.795897, -0.012976], [5.595774, 5.597333, 28.151404], [5.598217, 5.599085, 36.500522], [5.598442, 5.598087, 44.855291], [2.800382, 2.801271, 28.149861], [2.799217, 2.800085, 36.500522], [2.800969, 2.801127, 44.854983], [2.800827, 5.598182, 26.066403], [2.799457, 5.599062, 34.413301], [2.79582, 5.603029, 42.762949], [5.593872, 2.801026, 26.058172], [5.597915, 2.799798, 34.413215], [5.598595, 2.800433, 42.766299], [2.797912, 5.59356, 21.959073], [2.793399, 5.604159, 30.237731], [2.798977, 5.599108, 38.587744], [2.803419, 5.597488, 46.934036], [0.000548, 2.801099, 30.235295], [0.000519, 2.800371, 38.587829], [0.000439, 2.801574, 46.959659]]}}, "run_times": ["r²SCAN relaxation of a strained layer in the DFT code, 4 runs (20 atoms): 35 to 98 s each on 16 vCPUs (AMD EPYC, Intel Xeon).", "r²SCAN bands and permittivity of a strained layer in the DFT code, 2 runs (20 atoms): 146 to 233 s each on 16 vCPUs (Intel Xeon).", "r²SCAN, HSE06, dielectric-dependent hybrid and spin–orbit levels of a strained layer in the DFT code, 2 runs (20 atoms): 121 to 507 s each on 16 vCPUs (AMD EPYC, Intel Xeon).", "r²SCAN relaxation of the superlattice (120 atoms): 402 s on 16 vCPUs (Intel Xeon)."]}